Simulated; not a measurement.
{"formula": "SiBr3", "space_group": "C2/m", "property": "orbital make-up of the electronic states", "method": {"name": "r²SCAN+rVV10, with Löwdin's projections of the states", "program": "our DFT code", "known_error": "In our tests on 61 crystals, our DFT code and VASP agreed within 0.05 eV on a centre and 1 point on a share nine times in ten, but another choice of orbitals often changes a share by 10 to 60% of itself, and typically moves a centre by 0.1 eV, or by 0.3 for an early metal's d and 0.7 for a metal's p."}, "notes": ["Our DFT code projects the states on free atoms' orbitals, made orthogonal by Löwdin's method, and our own script averages over energy, so counts and shares are approximate.", "A shell's centre is the mean energy of the middle 80% of its filled states, over all its element's atoms, and its marks are the means around their 10% and 90% points. Its count includes its share of the bonds, so a formally empty shell has one too.", "Energies are from the valence-band top, and states are counted down to −17 eV. A shell may have gaps between its marks, so its centre is a mean and needn't be a level. Weight in a distant band can pull a mark far out, and the centre too.", "The shares of the highest filled and the lowest empty state are means over any states that are degenerate with them. Those within 0.3 eV can differ, since a flatter band nearby can outweigh that state.", "These states are calculated without spin–orbit coupling, which would split Br 4p.", "The remaining notes are on the crystal's structure and ground state.", "In a crystal of molecules, the gap in r²SCAN+rVV10 was typically 35 to 45% narrower than by G₀W₀ in our tests."], "caution": "Some of these results are doubtful; see the notes after them.", "values": {"filled_shells": {"Si 3p": {"electrons_per_atom": 2.2, "centre_eV": null, "lower_mark_eV": null, "upper_mark_eV": -1.6}, "Br 4p": {"electrons_per_atom": 5.3, "centre_eV": -1.71, "lower_mark_eV": -4.2, "upper_mark_eV": -0.4}}, "shares_within_0.3_eV_of_the_valence_band_top_percent": {"Br 4p": 81, "Si 3p": 11, "the rest": 8}, "shares_within_0.3_eV_of_the_conduction_band_bottom_percent": {"Br 4p": 41, "Si 3p": 8, "the rest": 50}, "shares_of_the_highest_filled_state_percent": {"Br 4p": 79, "Si 3p": 12, "the rest": 9}, "shares_of_the_lowest_empty_state_percent": {"Br 4p": 43, "Si 3p": 2, "the rest": 55}}, "structure": {"cell": {"a": 6.578, "b": 11.38, "c": 7.425, "beta": 107.92}, "sites": [["Si", "4i", 0.0494, 0, 0.1644], ["Br", "4i", 0.2435, 0, 0.7506], ["Br", "8j", 0.24, 0.1593, 0.2691]], "relaxed_in": "r²SCAN+rVV10", "starting_structure": "a measured one from the Crystallography Open Database"}, "ground_state": {"method": "r²SCAN+rVV10", "program": "our DFT code", "energy_above_hull_meV_per_atom": 5, "magnetic_order": "none"}, "notes_on_the_results": {"notes": ["Part of Si 3p lies far down, among the s bands, which pull its lower mark down to −14.2 eV, and can pull its centre too, which comes out at −5.40 eV, so neither is given as a value.", "The rest of the states lies in shells that aren't named, such as most elements' outer s, or in no orbital, as between the atoms. At the conduction-band bottom it is so large that the named shells are a poor description."]}, "run_times": {"this_property": ["Our DFT code, r²SCAN+rVV10 single point with density of states (8 atoms, 100 k-points, 800-point k-mesh for the density of states): 16 s on 16 vCPUs (AMD EPYC)."]}}